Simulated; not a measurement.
{"formula": "C24H12I4N2", "space_group": "P-1", "property": "orbital make-up of the electronic states", "method": {"name": "r²SCAN+rVV10, with Löwdin's projections of the states", "program": "our DFT code", "known_error": "In our tests on 61 crystals, our DFT code and VASP agreed within 0.05 eV on a centre and 1 point on a share nine times in ten, but another choice of orbitals often changes a share by 10 to 60% of itself, and typically moves a centre by 0.1 eV, or by 0.3 for an early metal's d and 0.7 for a metal's p."}, "notes": ["Our DFT code projects the states on free atoms' orbitals, made orthogonal by Löwdin's method, and our own script averages over energy, so counts and shares are approximate.", "A shell's centre is the mean energy of the middle 80% of its filled states, over all its element's atoms, and its marks are the means around their 10% and 90% points. Its count includes its share of the bonds, so a formally empty shell has one too.", "Energies are from the valence-band top, and states are counted down to −12 eV. A shell may have gaps between its marks, so its centre is a mean and needn't be a level. Weight in a distant band can pull a mark far out, and the centre too.", "The shares of the highest filled and the lowest empty state are means over any states that are degenerate with them. Those within 0.3 eV can differ, since a flatter band nearby can outweigh that state.", "The rest of the states lies in shells that aren't named, such as most elements' outer s, or in no orbital, as between the atoms.", "These states are calculated without spin–orbit coupling, which would split I 5p."], "caution": "Some of these results are doubtful; see the notes after them.", "values": {"filled_shells": {"C 2p": {"electrons_per_atom": 2.7, "centre_eV": -5.54, "lower_mark_eV": -10.2, "upper_mark_eV": -1.8}, "H 1s": {"electrons_per_atom": 0.7, "centre_eV": -6.66, "lower_mark_eV": -10.3, "upper_mark_eV": -4.0}, "N 2p": {"electrons_per_atom": 3.3, "centre_eV": -4.36, "lower_mark_eV": -8.5, "upper_mark_eV": -1.6}, "I 5p": {"electrons_per_atom": 4.8, "centre_eV": -2.08, "lower_mark_eV": -5.4, "upper_mark_eV": -0.5}}, "shares_within_0.3_eV_of_the_valence_band_top_percent": {"I 5p": 78, "C 2p": 21, "the rest": 1}, "shares_within_0.3_eV_of_the_conduction_band_bottom_percent": {"C 2p": 95, "N 2p": 3, "I 5p": 1, "the rest": 2}, "shares_of_the_highest_filled_state_percent": {"I 5p": 79, "C 2p": 20, "the rest": 1}, "shares_of_the_lowest_empty_state_percent": {"C 2p": 94, "N 2p": 3, "the rest": 2}}, "structure": {"cell": {"a": 4.135, "b": 7.189, "c": 18.991, "alpha": 96.06, "beta": 94.59, "gamma": 99.16}, "sites": [["C", "2i", 0.0059, 0.3015, 0.2878], ["C", "2i", 0.0137, 0.4429, 0.4704], ["C", "2i", 0.0429, 0.341, 0.4163], ["C", "2i", 0.0872, 0.2358, 0.3521], ["C", "2i", 0.1925, 0.063, 0.2215], ["C", "2i", 0.2226, 0.0643, 0.3502], ["C", "2i", 0.2778, 0.9775, 0.2824], ["C", "2i", 0.3019, 0.9786, 0.4111], ["C", "2i", 0.4132, 0.8086, 0.277], ["C", "2i", 0.418, 0.4616, 0.9688], ["C", "2i", 0.4333, 0.8143, 0.4045], ["C", "2i", 0.4899, 0.7291, 0.3374], ["H", "2i", 0.1008, 0.5703, 0.7129], ["H", "2i", 0.2384, 0.0002, 0.1695], ["H", "2i", 0.254, 0.0421, 0.4627], ["H", "2i", 0.4532, 0.744, 0.2248], ["H", "2i", 0.4065, 0.4003, 0.6657], ["H", "2i", 0.4924, 0.7471, 0.4512], ["N", "2i", 0.0563, 0.217, 0.2241], ["I", "2i", 0.2158, 0.6116, 0.8906], ["I", "2i", 0.3353, 0.1673, 0.9397]], "relaxed_in": "r²SCAN+rVV10", "starting_structure": "a measured one from the Crystallography Open Database"}, "ground_state": {"method": "r²SCAN+rVV10", "program": "our DFT code", "energy_above_hull_meV_per_atom": 388, "magnetic_order": "none"}, "notes_on_the_results": {"notes": ["What a shell has below the lowest energy that is counted, as in the 2s bands of N, O and F, is left out, so its count can be short. That limit may run through a band here, so the marks and centres of C 2p and H 1s may depend on it.", "The remaining notes are on the crystal's structure and ground state.", "Its volume ends 6% smaller than in the measured structure from which it began. The calculation leaves out thermal and zero-point expansion.", "In our tests on crystals of molecules, so narrow a gap in r²SCAN+rVV10 was typically 25 to 40% narrower than HSE06's, which may itself be too narrow."]}, "run_times": {"this_property": ["Our DFT code, r²SCAN+rVV10 single point with density of states (42 atoms, 72 k-points, 336-point k-mesh for the density of states): 99 s on 16 vCPUs (AMD EPYC)."]}}